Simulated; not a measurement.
{"formula": "Ge3N4", "space_group": "Fd-3m", "property": "formation and cohesive energy", "units": {"formation energy": "eV per atom", "cohesive energy": "eV per atom"}, "notes": ["These energies are for 0 K, without zero-point motion, and without spin–orbit coupling unless their method names it.", "The starting structure is a calculated one from the Materials Project, with 14 atoms in the primitive cell.", "A method without structure_from relaxed the crystal itself. Its time sums all of its runs on this crystal, with any search of magnetic orders. A method with structure_from starts from that ground state, whose runs its time leaves out, and so does one with relaxed_again_from, which then relaxes the crystal by its own method. Runs on elements and free atoms, which many crystals share, are mostly left out too. Machines differ, so like runs' times can differ severalfold. K-points are counted before symmetry."], "calculated": {"the local density approximation": [{"method": "LDA", "program": "our DFT code", "notes": ["Its PAW files were made for PBE, and in tests two programs' LDA formation energies typically differed by 0.01 eV per atom, and by 0.02 in oxides."], "values": {"formation energy": -0.293}, "vCPU_hours": 0.048, "longest_run": "Our DFT code, LDA relaxation (14 atoms, 4×4×4 k-mesh, 5 steps): 22 s on 4 vCPUs (AMD EPYC)"}], "GGAs": [{"method": "AM05", "program": "VASP 6.6.1", "notes": ["H₂ and N₂ may have been run in smaller boxes in this functional, which moves their energies by about 4 and 3 meV per atom."], "values": {"formation energy": -0.033}}, {"method": "BLYP", "program": "our DFT code", "values": {"formation energy": 0.334}, "vCPU_hours": 0.064, "longest_run": "Our DFT code, BLYP relaxation (14 atoms, 4×4×4 k-mesh, 8 steps): 36 s on 4 vCPUs (AMD EPYC)"}, {"method": "PBE", "program": "VASP 6.6.1", "values": {"formation energy": 0.104}}, {"method": "PBE", "program": "our DFT code", "values": {"formation energy": 0.101}, "vCPU_hours": 0.048, "longest_run": "Our DFT code, PBE relaxation (14 atoms, 4×4×4 k-mesh, 5 steps): 21 s on 4 vCPUs (AMD EPYC)"}, {"method": "PBEsol", "program": "our DFT code", "values": {"formation energy": -0.105}, "vCPU_hours": 0.046, "longest_run": "Our DFT code, PBEsol relaxation (14 atoms, 4×4×4 k-mesh, 4 steps): 15 s on 4 vCPUs (AMD EPYC)"}, {"method": "PBEsol", "program": "VASP 6.6.1", "values": {"formation energy": -0.115}}, {"method": "revPBE", "program": "our DFT code", "values": {"formation energy": 0.253}, "vCPU_hours": 0.058, "longest_run": "Our DFT code, revPBE relaxation (14 atoms, 4×4×4 k-mesh, 7 steps): 25 s on 4 vCPUs (AMD EPYC)"}, {"method": "RPBE", "program": "our DFT code", "values": {"formation energy": 0.276}, "vCPU_hours": 0.062, "longest_run": "Our DFT code, RPBE relaxation (14 atoms, 4×4×4 k-mesh, 7 steps): 33 s on 4 vCPUs (AMD EPYC)"}], "GGAs with dispersion forces": [{"method": "BEEF-vdW", "program": "VASP 6.6.1", "values": {"formation energy": 0.166}}, {"method": "optB86b-vdW", "program": "VASP 6.6.1", "values": {"formation energy": -0.102}}, {"method": "optB88-vdW", "program": "VASP 6.6.1", "values": {"formation energy": -0.04}}, {"method": "PBE+D3", "program": "our DFT code", "values": {"formation energy": -0.051}, "vCPU_hours": 0.044, "longest_run": "Our DFT code, PBE+D3 relaxation (14 atoms, 4×4×4 k-mesh, 5 steps): 17 s on 4 vCPUs (AMD EPYC)"}, {"method": "rev-vdW-DF2", "program": "VASP 6.6.1", "values": {"formation energy": -0.057}}, {"method": "revPBE+D3", "program": "our DFT code", "values": {"formation energy": -0.05}, "vCPU_hours": 0.048, "longest_run": "Our DFT code, revPBE+D3 relaxation (14 atoms, 4×4×4 k-mesh, 4 steps): 18 s on 4 vCPUs (AMD EPYC)"}, {"method": "rVV10", "program": "VASP 6.6.1", "values": {"formation energy": 0.081}}, {"method": "vdW-DF-cx", "program": "VASP 6.6.1", "values": {"formation energy": -0.132}}, {"method": "vdW-DF2", "program": "VASP 6.6.1", "values": {"formation energy": 0.317}}, {"method": "vdW-DF3-opt2", "program": "VASP 6.6.1", "values": {"formation energy": -0.093}}], "meta-GGAs": [{"method": "LAK", "program": "VASP 6.6.1", "values": {"formation energy": 0.023}}, {"method": "MS2", "program": "VASP 6.6.1", "values": {"formation energy": -0.051}}, {"method": "OFR2", "program": "VASP 6.6.1", "notes": ["In our tests this functional took one or more elements, which it isn't run on, to energies that seem too low by over 0.1 eV per atom. A compound could do the same."], "values": {"formation energy": -0.085}}, {"method": "revTPSS", "program": "VASP 6.6.1", "notes": ["In our tests this functional took one or more elements, which it isn't run on, to energies that seem too low by over 0.1 eV per atom. A compound could do the same."], "values": {"formation energy": -0.019}}, {"method": "r²SCAN", "program": "our DFT code", "values": {"formation energy": -0.056, "cohesive energy": 4.46}, "vCPU_hours": 0.036, "longest_run": "Our DFT code, r²SCAN single point (14 atoms, 4×4×4 k-mesh, spin-polarised): 8 s on 4 vCPUs (AMD EPYC)"}, {"method": "r²SCAN", "program": "VASP 6.6.1", "values": {"formation energy": -0.04, "cohesive energy": 4.43}}, {"method": "r²SCAN", "program": "ABINIT 10.8.3", "notes": ["With this program's PAW files, the formation energies of some oxides, nitrides and fluorides lay 0.04 to 0.07 eV per atom from another program's in tests."], "values": {"formation energy": 0.008}}, {"method": "r²SCAN+D3", "program": "our DFT code", "values": {"formation energy": -0.13}, "vCPU_hours": 0.068, "longest_run": "Our DFT code, r²SCAN+D3 relaxation (14 atoms, 4×4×4 k-mesh, 4 steps): 25 s on 4 vCPUs (AMD EPYC)"}, {"method": "r²SCAN+D4", "program": "our DFT code", "values": {"formation energy": -0.138}, "vCPU_hours": 0.067, "longest_run": "Our DFT code, r²SCAN+D4 relaxation (14 atoms, 4×4×4 k-mesh, 4 steps): 20 s on 4 vCPUs (AMD EPYC)"}, {"method": "r²SCAN+rVV10", "program": "our DFT code", "values": {"formation energy": -0.148, "cohesive energy": 4.63}, "vCPU_hours": 0.11, "longest_run": "Our DFT code, r²SCAN+rVV10 relaxation (14 atoms, 4×4×4 k-mesh, 4 steps): 43 s on 4 vCPUs (AMD EPYC)"}, {"method": "r²SCAN-L", "program": "VASP 6.6.1", "notes": ["In our tests this functional took one or more elements, which it isn't run on, to energies that seem too low by over 0.1 eV per atom. A compound could do the same."], "values": {"formation energy": 0.012}}, {"method": "SCAN", "program": "VASP 6.6.1", "values": {"formation energy": -0.023}}], "hybrid functionals": [{"method": "B3LYP", "program": "our DFT code", "values": {"formation energy": 0.237}, "vCPU_hours": 0.29, "longest_run": "Our DFT code, B3LYP relaxation (14 atoms, 4×4×4 k-mesh, 5 steps): 29 s on 16 vCPUs (AMD EPYC)"}, {"method": "HSE06", "program": "our DFT code", "values": {"formation energy": 0.027}, "vCPU_hours": 0.26, "longest_run": "Our DFT code, HSE06 relaxation (14 atoms, 4×4×4 k-mesh, 4 steps): 34 s on 16 vCPUs (Intel Xeon)"}, {"method": "HSE06", "program": "VASP 6.6.1", "values": {"formation energy": 0.03}}, {"method": "HSE06+D3", "program": "our DFT code", "values": {"formation energy": -0.129}, "vCPU_hours": 0.41, "longest_run": "Our DFT code, r²SCAN+rVV10 relaxation (14 atoms, 4×4×4 k-mesh, 4 steps): 43 s on 4 vCPUs (AMD EPYC)"}, {"method": "HSEsol", "program": "our DFT code", "values": {"formation energy": -0.114}, "vCPU_hours": 0.44, "longest_run": "Our DFT code, HSEsol relaxation (14 atoms, 4×4×4 k-mesh, 5 steps): 70 s on 16 vCPUs (AMD EPYC)"}, {"method": "PBE0", "program": "our DFT code", "values": {"formation energy": 0.026}, "vCPU_hours": 0.28, "longest_run": "Our DFT code, PBE0 relaxation (14 atoms, 4×4×4 k-mesh, 4 steps): 37 s on 16 vCPUs (Intel Xeon)"}, {"method": "r²SCAN0", "program": "our DFT code", "values": {"formation energy": -0.069}, "vCPU_hours": 0.22, "longest_run": "Our DFT code, r²SCAN0 relaxation (14 atoms, 4×4×4 k-mesh, 4 steps): 27 s on 16 vCPUs (AMD EPYC)"}, {"method": "r²SCANh", "program": "our DFT code", "values": {"formation energy": -0.06}, "vCPU_hours": 0.18, "longest_run": "Our DFT code, r²SCANh relaxation (14 atoms, 4×4×4 k-mesh, 4 steps): 17 s on 16 vCPUs (AMD EPYC)"}]}}